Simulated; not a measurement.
{"formula": "Cu2HfTeSe2", "space_group": "C2/m", "property": "effective masses", "method": {"name": "r²SCAN without spin–orbit coupling or phonons, as the bare bands' conductivity masses, averaged over each edge's carriers at 300 K", "program": "The DFT code and BoltzTraP2 26.3.1"}, "notes": ["A carrier's mass is the harmonic mean over directions.", "The distance to the next band is the least at one k-point, among the states within 0.1 eV of the edge.", "Coordinates of k are in the reciprocal axes of the conventional cell.", "The remaining notes are on the crystal's structure and ground state.", "r²SCAN puts Cu's and Ag's filled d levels too high, so such a compound's gap is typically 0.6 to 1.1 eV too narrow, and can close."], "caution": "Some of these results are doubtful; see the notes after them.", "structure": {"cell": {"a": 19.393, "b": 3.924, "c": 6.969, "beta": 96.69}, "sites": [["Cu", "4i", 0.0446, 0, 0.1561], ["Cu", "4i", 0.2871, 0, 0.5626], ["Hf", "4i", 0.3504, 0, 0.9489], ["Te", "4i", 0.4193, 0, 0.6214], ["Se", "4i", 0.0871, 0, 0.8462], ["Se", "4i", 0.2468, 0, 0.2156]], "relaxed_in": "r²SCAN", "starting_structure": "a calculated one from the Open Quantum Materials Database"}, "values": {"electron_mass_mₑ": 0.8, "electron_masses_by_direction_mₑ": {"along b": 0.37, "at 6° from [101]": 1.2, "at 20° from c": 4.2}, "electron_density_of_states_mass_mₑ": 1.4, "effective_density_of_conduction_states_at_300_K_per_cm3": 4e+19, "conduction_bottom_at": "zone-boundary point k = (0, 0, 0.5)", "distance_to_the_next_conduction_band_eV": 0.43, "hole_mass_mₑ": 0.6, "hole_masses_by_direction_mₑ": {"along b": 0.25, "along a": 2.0, "normal to the ab plane": 2.3}, "hole_density_of_states_mass_mₑ": 0.96, "effective_density_of_valence_states_at_300_K_per_cm3": 2.3e+19, "valence_top_at": "zone-boundary point k = (1, 0, 0)", "distance_to_the_next_valence_band_eV": 0.23}, "ground_state": {"method": "r²SCAN", "program": "dft", "energy_above_hull_meV_per_atom": 70, "magnetic_order": "none"}, "notes_on_the_results": {"notes": ["The gap of these bands, 0.30 eV, is well under HSE06's with spin–orbit coupling, 0.74, so a light band's mass is probably too light."], "on_the_method": {"known_error": "These bands' gap is far from HSE06's, which our tests don't cover, and a light band's mass can then be off by a factor of two or more."}}, "run_times": {"this_property": ["r²SCAN single point with band energies, 6 runs (12 atoms, 96 k-points): from 13 s (bands at 64 k-points) to 61 s (bands at 320 k-points) on 16 vCPUs (Intel Xeon), summing to 3.5 min.", "BoltzTraP2, band interpolation and Boltzmann transport (12 atoms, 5 bands, 584 irreducible k-points): 24 s on 4 vCPUs (Intel Xeon).", "Together these used 57 vCPU-minutes."]}}